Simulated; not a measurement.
{"conductor": "Mo (bcc)", "boundary": "Σ3 (112)[1-10] symmetric tilt boundary (the coherent twin)", "disorientation_deg": 60.0, "guest": "Si", "series": ["The resistance that guests add to the Σ3 (112)[1-10] symmetric tilt boundary of Mo (bcc)", "The resistance that Si adds to conductors' grain boundaries"], "method": "Landauer transmission at zero bias between two semi-infinite perfect crystals, from plane-wave PAW DFT in our DFT code, in r²SCAN, PBEsol and LAK (the meta-GGA of Lebeda, Aschebrock and Kümmel), all on one structure. The junction's potential comes from a slab of 39 atoms, with about 15 Å or more of each crystal, k-points that span 38 Å or more, a Gaussian smearing of 0.1 eV and no search for lower electronic states. Each crystal's potential comes from a bulk run of its own. The plane waves fade out smoothly around 450 eV in r²SCAN, 300 eV in PBEsol and 570 eV in LAK. The conductance per area, G, is averaged over the electrons' energies at 300 K, with the atoms at rest, and is summed over 1,959 inequivalent k-points in r²SCAN, which the program refined. With G₁ and G₂ the perfect crystals' ballistic conductances, the specific resistance is 1/G − (1/G₁ + 1/G₂)/2, a formula that takes the arriving electrons' directions to be randomised. 1 fΩ m² is 10⁻¹⁵ Ω m². Those sizes and methods are of the cell with 8.22 guests per nm². The clean boundary has the same cutoffs, in its own repeat.", "structure_found_by": "The clean boundary is flat, ordered and at 0 K. 3,682 trials on interatomic potentials, ranked by the learned potential PET-MAD, proposed its forms. r²SCAN relaxed the best in a periodic bicrystal, whose boundaries are about 13 Å apart, and this is the lowest that ended soundly, or the simplest that ties with it. It was then set between two perfect crystals at r²SCAN's lattice, which were held at the offset of that bicrystal's grains, and r²SCAN relaxed the 19 Å between them again, in a slab with about 7 Å or more of each. At 1.37 guests per nm², a learned potential proposed the guest's sites, r²SCAN relaxed 4 of them, and the lowest sound one was taken. Each denser cell starts from that site in a smaller repeat, with no new search, so it needn't be the lowest form at its coverage, and whether it would form wasn't calculated. Every cell was relaxed as a bicrystal with guests at one of its two boundaries, whose grains could part and slide, and then between perfect crystals as the clean one was. The guests are an ordered array, and not a random one. The dilute guest had no moment over 0.1 μB, so no cell has spin.", "tests": "On 15 ordered grain boundaries in 11 conductors, 25 Å of each crystal in the slab changed the resistance by at most 0.5%. Relaxing a region about 10 Å thicker around each of those boundaries changed its resistance by at most 2%. As a second code, SIESTA with TBtrans repeated 200 of our smaller ordered boundaries in PBEsol, on the same structures and by the same formula. Of those, 95 had a guest, and 183 were drawn at random. It gave no result on 2 more. Our DFT code's whole resistance differed from SIESTA's by a median 1.3%, and by at most 20%. In seven null tests, in which the guest was the host's own atom in a shaken supercell, the resistance came within 1.5% of the clean boundary's, and our margin for a real change is twice that. Without the refined run, what the guests add in the main method moved by a median 0.2% of the clean boundary's resistance, and by at most 3%, in 51 cells of 19 cases. A null test at copper's coherent twin was then 3.6% off, so without that run the margin is 7% at a boundary that reflects under a tenth.", "lab_check": "We found no usable measurement of what a known amount of an impurity adds to a boundary's resistance. On elemental metals' clean boundaries this method missed its lab check, as in earlier studies, since real polycrystals resisted up to several times as much.", "the_dilute_site": {"about": "In r²SCAN, PBEsol and RPBE, on r²SCAN's structures, scaled to each method's lattice, at a fixed length and at 0 K. A negative energy favours the boundary over the guest's lowest site in the bulk. In 20 tests, twice the area moved such an energy by about 0.04 eV on average (3 to 6% of the mean size), and by 0.2 eV at most. The lab check above isn't of these energies.", "sort": "in place of Mo", "distance_from_the_boundary's_plane_A": 1.42, "segregation_energy_eV": {"r²SCAN": -0.19, "PBEsol": -0.15, "RPBE": -0.18}}, "by_coverage": [{"guests_per_nm2": 1.37, "guests'_spacing_along_their_rows_and_between_those_A": [8.9, 8.2], "doubts": ["Some of these results are doubtful; see the notes after them."], "results": {"r²SCAN": {"specific_resistance_fOhm_m2": 0.742, "conductance_per_fOhm_m2": 0.6345, "perfect_crystal's_ballistic_conductance_per_fOhm_m2": 1.2, "percent_of_channels_reflected": 47.1, "program's_estimate_of_the_k_sum's_error_in_the_conductance_percent": 0.9}, "PBEsol": {"specific_resistance_fOhm_m2": 0.72, "conductance_per_fOhm_m2": 0.6552, "perfect_crystal's_ballistic_conductance_per_fOhm_m2": 1.24, "percent_of_channels_reflected": 47.2, "program's_estimate_of_the_k_sum's_error_in_the_conductance_percent": 0.8}, "LAK": {"specific_resistance_fOhm_m2": 0.776, "conductance_per_fOhm_m2": 0.6086, "perfect_crystal's_ballistic_conductance_per_fOhm_m2": 1.15, "percent_of_channels_reflected": 47.2, "program's_estimate_of_the_k_sum's_error_in_the_conductance_percent": 0.8}}, "clean_boundary's_specific_resistance_fOhm_m2": {"r²SCAN": 0.66, "PBEsol": 0.648, "LAK": 0.676}, "added_resistance_fOhm_m2": {"r²SCAN": 0.082, "PBEsol": 0.072, "LAK": 0.099}, "added_as_percent_of_the_clean": {"r²SCAN": 12, "PBEsol": 11, "LAK": 15}, "agreement": "All 3 methods with a value have it raise the resistance, by 11% to 15%.", "in_r²SCAN": {"guest's_neighbours_within_1.25_times_its_shortest_bonds_A": {"Mo": [2.65, 2.68, 2.68, 2.68, 2.72, 2.75, 2.8, 2.8, 3.01, 3.09, 3.09, 3.14, 3.14]}, "widening_over_the_clean_boundary_A": -0.04, "grains'_slide_from_the_start_A": 0.05, "largest_change_in_a_distance_under_3.5_A_from_the_start_A": 0.02, "guest's_Bader_charge_e": -0.58}, "notes_on_the_results": {"doubts": ["In r²SCAN and PBEsol and LAK this cell or the clean one lacks the second, refined self-consistent run, so their difference is less sure.", "In the transmission's longer slab r²SCAN leaves a force of 0.11 eV/Å on a relaxed atom."]}}, {"guests_per_nm2": 2.74, "guests'_spacing_along_their_rows_and_between_those_A": [5.2, 7.0], "doubts": ["Some of these results are doubtful; see the notes after them."], "results": {"r²SCAN": {"specific_resistance_fOhm_m2": 0.947, "conductance_per_fOhm_m2": 0.5615, "perfect_crystal's_ballistic_conductance_per_fOhm_m2": 1.2, "percent_of_channels_reflected": 53.2, "program's_estimate_of_the_k_sum's_error_in_the_conductance_percent": 0.8}, "PBEsol": {"specific_resistance_fOhm_m2": 0.905, "conductance_per_fOhm_m2": 0.5842, "perfect_crystal's_ballistic_conductance_per_fOhm_m2": 1.24, "percent_of_channels_reflected": 52.9, "program's_estimate_of_the_k_sum's_error_in_the_conductance_percent": 0.8}, "LAK": {"specific_resistance_fOhm_m2": 1.0, "conductance_per_fOhm_m2": 0.5355, "perfect_crystal's_ballistic_conductance_per_fOhm_m2": 1.15, "percent_of_channels_reflected": 53.6, "program's_estimate_of_the_k_sum's_error_in_the_conductance_percent": 0.8}}, "clean_boundary's_specific_resistance_fOhm_m2": {"r²SCAN": 0.66, "PBEsol": 0.648, "LAK": 0.676}, "added_resistance_fOhm_m2": {"r²SCAN": 0.286, "PBEsol": 0.256, "LAK": 0.324}, "added_as_percent_of_the_clean": {"r²SCAN": 43, "PBEsol": 40, "LAK": 48}, "agreement": "All 3 methods with a value have it raise the resistance, by 40% to 48%.", "in_r²SCAN": {"guest's_neighbours_within_1.25_times_its_shortest_bonds_A": {"Mo": [2.64, 2.66, 2.68, 2.69, 2.72, 2.75, 2.81, 2.82, 3.0, 3.09, 3.09, 3.12, 3.13]}, "widening_over_the_clean_boundary_A": -0.07, "grains'_slide_from_the_start_A": 0.08, "largest_change_in_a_distance_under_3.5_A_from_the_start_A": 0.06, "guest's_Bader_charge_e": -0.57}, "notes_on_the_results": {"doubts": ["In r²SCAN and PBEsol and LAK this cell or the clean one lacks the second, refined self-consistent run, so their difference is less sure.", "In the transmission's longer slab r²SCAN leaves a force of 0.12 eV/Å on a relaxed atom."]}}, {"guests_per_nm2": 8.22, "guests'_spacing_along_their_rows_and_between_those_A": [2.7, 4.5], "doubts": ["Some of these results are doubtful; see the notes after them."], "results": {"r²SCAN": {"specific_resistance_fOhm_m2": 1.28, "conductance_per_fOhm_m2": 0.4729, "perfect_crystal's_ballistic_conductance_per_fOhm_m2": 1.2, "percent_of_channels_reflected": 60.6, "program's_estimate_of_the_k_sum's_error_in_the_conductance_percent": 0.7}, "PBEsol": {"specific_resistance_fOhm_m2": 1.2, "conductance_per_fOhm_m2": 0.4974, "perfect_crystal's_ballistic_conductance_per_fOhm_m2": 1.24, "percent_of_channels_reflected": 59.9, "program's_estimate_of_the_k_sum's_error_in_the_conductance_percent": 0.7}, "LAK": {"specific_resistance_fOhm_m2": 1.38, "conductance_per_fOhm_m2": 0.4453, "perfect_crystal's_ballistic_conductance_per_fOhm_m2": 1.15, "percent_of_channels_reflected": 61.4, "program's_estimate_of_the_k_sum's_error_in_the_conductance_percent": 0.7}}, "clean_boundary's_specific_resistance_fOhm_m2": {"r²SCAN": 0.66, "PBEsol": 0.648, "LAK": 0.676}, "added_resistance_fOhm_m2": {"r²SCAN": 0.62, "PBEsol": 0.556, "LAK": 0.702}, "added_as_percent_of_the_clean": {"r²SCAN": 94, "PBEsol": 86, "LAK": 104}, "agreement": "All 3 methods with a value have it raise the resistance, by 86% to 104%.", "in_r²SCAN": {"guest's_neighbours_within_1.25_times_its_shortest_bonds_A": {"Mo": [2.57, 2.63, 2.63, 2.67, 2.83, 2.83, 2.91, 3.0, 3.0, 3.23, 3.23], "Si": [2.73, 2.73]}, "widening_over_the_clean_boundary_A": -0.25, "grains'_slide_from_the_start_A": 0.09, "largest_change_in_a_distance_under_3.5_A_from_the_start_A": 0.31, "guest's_Bader_charge_e": -0.4}, "notes_on_the_results": {"doubts": ["In r²SCAN and PBEsol and LAK this cell or the clean one lacks the second, refined self-consistent run, so their difference is less sure.", "In the transmission's longer slab r²SCAN leaves a force of 0.11 eV/Å on a relaxed atom."]}}], "the_boundary": {"about": "In r²SCAN, for the clean boundary in the periodic bicrystal. A bond joins atoms within 3.8 Å. An atom is disturbed if its neighbours lie, as a root mean square, over a tenth of the shortest bond from their places in either grain.", "lattice_constants_A": [3.151, 3.151, 3.151], "energy_J_m2": 0.627, "excess_volume_A3_per_A2": 0.07, "repeat's_area_A2": 12.2, "the_boundary's_plane_is": "a mirror", "disturbed_atoms_per_nm2": 24.7, "net_bonds_missing_per_nm2": 8.2, "shortest_distances_A": {"bicrystal": {"Mo–Mo": 2.69}, "bulk": {"Mo–Mo": 2.73}}}, "structure_at_8.22_guests_per_nm2": {"guest's_place_among_the_atoms_between_counted_from_0": 6, "repeat_in_the_plane_A": [[4.4559, 0.0, 0.0], [0.0, 2.7287, 0.0]], "lower_crystal": {"fills_the_heights_below_A": 3.26, "vectors_A": [[0.0, 2.7287, 0.0], [-4.4559, 0.0, 0.0], [2.2279, -0.9096, 1.2863]], "atoms_A": [["Mo", -0.004, 1.32, 6.476]]}, "atoms_between_A": [["Mo", -0.004, 0.418, 3.906], ["Mo", 2.224, 2.241, 5.193], ["Mo", -0.004, 1.315, 6.486], ["Mo", 2.224, 0.415, 7.73], ["Mo", -0.004, 2.231, 9.054], ["Mo", 2.224, 1.34, 10.276], ["Si", -0.004, 0.619, 11.474], ["Mo", 2.224, 2.161, 12.751], ["Mo", -0.004, 0.333, 14.025], ["Mo", 2.224, 1.252, 15.342], ["Mo", -0.004, 2.142, 16.592], ["Mo", 2.224, 0.34, 17.887], ["Mo", -0.004, 1.233, 19.17], ["Mo", 2.224, 2.145, 20.465], ["Mo", -0.004, 0.332, 21.744]], "upper_crystal": {"fills_the_heights_above_A": 22.384, "vectors_A": [[0.0, -2.7287, 0.0], [4.4559, 0.0, 0.0], [-2.2279, 0.9096, 1.2863]], "atoms_A": [["Mo", -0.004, 1.234, 19.169]]}}, "run_times": ["r²SCAN relaxation between two leads, in our DFT code, 2 runs (25 atoms): 26 to 191 s each on 16 vCPUs (AMD EPYC, Intel Xeon).", "r²SCAN relaxation of a bicrystal and its third vector, in our DFT code (120 atoms): 299 s on 32 vCPUs (Intel Xeon).", "r²SCAN relaxation of a bicrystal and its third vector, in our DFT code (120 atoms): 13 s on one H200.", "r²SCAN relaxation between two leads, in our DFT code, 2 runs (75 to 150 atoms): 70 to 203 s each on 32 vCPUs (AMD EPYC).", "r²SCAN transmission in our DFT code (234 atoms): 340 s on one H100.", "PBEsol transmission in our DFT code (234 atoms): 301 s on one H100.", "LAK transmission in our DFT code (234 atoms): 524 s on one H100.", "r²SCAN transmission in our DFT code, 2 runs (39 atoms): 215 to 577 s each on 16 vCPUs (AMD EPYC).", "PBEsol transmission in our DFT code, 2 runs (39 atoms): 311 to 512 s each on 16 vCPUs (AMD EPYC, Intel Xeon).", "LAK transmission in our DFT code, 2 runs (39 atoms): 343 to 767 s each on 16 vCPUs (AMD EPYC).", "r²SCAN relaxation of a bicrystal and its third vector, in our DFT code, 4 runs (20 to 60 atoms): 15 to 118 s each on 16 vCPUs (AMD EPYC, Intel Xeon).", "r²SCAN transmission in our DFT code (117 atoms): 1,065 s on 32 vCPUs (AMD EPYC).", "PBEsol transmission in our DFT code (117 atoms): 2,039 s on 32 vCPUs (Intel Xeon).", "LAK transmission in our DFT code (117 atoms): 5,111 s on 32 vCPUs (Intel Xeon)."]}